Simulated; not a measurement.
{"formula": "NaTl2SbS4", "space_group": "Pmn2_1", "property": "electric field gradients and quadrupole couplings", "method": {"name": "r²SCAN+rVV10", "program": "dft", "known_error": "In our tests on 74 crystals, 83 quadrupole couplings of various elements lay typically 10% from the measured ones, and within 25% four times in five, though small ones can be far off."}, "notes": ["The gradients are for atoms at rest. Vzz is the tensor's principal value of largest size. A coupling is the size of eQVzz/h, for the isotope's tabulated quadrupole moment Q (Stone, IAEA, INDC(NDS)-0833, 2021). A site's number counts its element's sites in the structure's order.", "Spin–orbit coupling is left out, which can move the gradients at and beside Tl and Sb. In our tests it moved some heavy elements' by next to nothing, and Bi's in Bi₂Se₃ by over half.", "We haven't compared a gradient at Tl with measurement, so the known error doesn't cover it.", "The remaining notes are on the crystal's structure and ground state.", "The gap in r²SCAN+rVV10 is typically 20 to 30% too narrow, by our tests."], "structure": {"cell": {"a": 8.314, "b": 9.365, "c": 6.167}, "sites": [["Na", "2a", 0, 0.1016, 0], ["Tl", "4b", 0.2044, 0.349, 0.4841], ["Sb", "2a", 0, 0.8248, 0.5693], ["S", "2a", 0, 0.066, 0.4767], ["S", "2a", 0, 0.8103, 0.953], ["S", "4b", 0.2358, 0.7044, 0.4664]], "relaxed_in": "r²SCAN+rVV10", "starting_structure": "a calculated one from the Alexandria database"}, "values": {"sites": {"Na": {"Vzz_1e21_V_per_m2": -0.48, "asymmetry": 0.6, "isotope": "23Na", "quadrupole_coupling_size_MHz": 1.21, "highest_NQR_line_MHz": 0.639}, "Tl": {"Vzz_1e21_V_per_m2": -15.4, "asymmetry": 0.74}, "Sb": {"Vzz_1e21_V_per_m2": 4.25, "asymmetry": 0.36, "Vzz_axis": "at 82° to its shortest bond (to S)", "isotope": "121Sb", "quadrupole_coupling_size_MHz": 55.8, "highest_NQR_line_MHz": 16.3}, "S1": {"Vzz_1e21_V_per_m2": 21.0, "asymmetry": 0.05, "isotope": "33S", "quadrupole_coupling_size_MHz": 35.3, "highest_NQR_line_MHz": 17.7}, "S2": {"Vzz_1e21_V_per_m2": 15.8, "asymmetry": 0.14, "isotope": "33S", "quadrupole_coupling_size_MHz": 26.6, "highest_NQR_line_MHz": 13.3}, "S3": {"Vzz_1e21_V_per_m2": 18.5, "asymmetry": 0.13, "isotope": "33S", "quadrupole_coupling_size_MHz": 31.1, "highest_NQR_line_MHz": 15.6}}}, "ground_state": {"method": "r²SCAN+rVV10", "program": "dft", "energy_above_hull_meV_per_atom": 64, "magnetic_order": "none"}, "notes_on_the_results": {"notes": ["By Löwdin's projections, Sb's p orbital along the axis of Vzz holds 0.81 electrons, and the two across it 0.82 each on average. These counts move charge from anions to cations, so they compare only between sites with like neighbours, and to about 0.03 electron. In our tests an imbalance of under 0.2 electron followed the gradient poorly."]}, "run_times": {"this_property": ["r²SCAN+rVV10 single point with electric field gradients (16 atoms, 72 k-points): 64 s on 4 vCPUs (Intel Xeon).", "r²SCAN+rVV10 single point (16 atoms, 72 k-points): 98 s on 4 vCPUs (Intel Xeon).", "Together these used 11 vCPU-minutes."]}}